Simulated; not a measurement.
{"formula": "Ni8Al2Sb", "space_group": "C2/m", "property": "Bader charges", "method": {"name": "r²SCAN, with Bader's analysis of the density", "program": "our DFT code", "known_error": "In our tests on over 100 crystals, our DFT code's and VASP's mean charges of an element differed by 0.01 e in the median, and by about 0.3 e at most, in perchlorates, where our DFT code's match a calculation with all the electrons."}, "notes": ["Sites are numbered by element in the order of the structure's list, and are given only where an element's atoms differ by 0.05 e or more.", "A Bader charge is not an oxidation state: in a salt it's usually smaller, and in an alloy it also counts how the atoms share the space.", "Our own script averages the atoms' charges, and gives any maximum of the density on a bond between two like atoms of a non-metal or metalloid to those atoms.", "Electrons between the atoms, as in an electride, count as an atom's unless the density has a maximum there.", "The values leave out spin–orbit coupling."], "structure": {"cell": {"a": 12.821, "b": 3.672, "c": 5.674, "beta": 105.78}, "sites": [["Ni", "4i", 0.0942, 0, 0.4658], ["Ni", "4i", 0.1822, 0, 0.9153], ["Ni", "4i", 0.3527, 0, 0.7983], ["Ni", "4i", 0.458, 0, 0.2824], ["Al", "4i", 0.2796, 0, 0.3473], ["Sb", "2a", 0, 0, 0]], "relaxed_in": "r²SCAN", "starting_structure": "a calculated one from the Alexandria database"}, "values": {"mean_charges_e": {"Ni": -0.53, "Al": 1.96, "Sb": 0.29}, "charges_of_unlike_sites_e": {"Ni1": -0.52, "Ni2": -0.58, "Ni3": -0.73, "Ni4": -0.28}, "mean_basin_volumes_Å3": {"Ni": 12.7, "Al": 5.4, "Sb": 16.2}}, "ground_state": {"method": "r²SCAN", "program": "our DFT code", "energy_above_hull_meV_per_atom": 82, "magnetic_order": "none"}, "run_times": {"this_property": ["Our DFT code, r²SCAN single point with Bader charges (11 atoms, 800 k-points): 37 s on 16 vCPUs (Intel Xeon)."]}}